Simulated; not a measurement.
{"formula": "KCe2NbO6", "space_group": "C2/m", "property": "band gap", "method": {"name": "HSE06, without phonons or spin–orbit coupling", "program": "dft", "known_error": "We have no test on such magnets, and in our tests on 44 magnetic insulators of 3d metals HSE06 missed the measured gap by 0.7 eV on average."}, "notes": ["Coordinates of k are in the reciprocal axes of the conventional cell.", "The remaining notes are on the crystal's structure and ground state.", "r²SCAN+U can choose the wrong magnetic order, or give one to a crystal that really has none."], "caution": "The crystal's structure or ground state is in some doubt; see the notes after the results.", "structure": {"cell": {"a": 12.633, "b": 5.743, "c": 8.832, "beta": 105.78}, "sites": [["K", "4i", 0.1151, 0, 0.4807], ["Ce", "4i", 0.1294, 0, 0.9286], ["Ce", "4i", 0.4103, 0, 0.7935], ["Nb", "4i", 0.3414, 0, 0.2975], ["O", "4g", 0, 0.2511, 0], ["O", "4i", 0.3239, 0, 0.4971], ["O", "8j", 0.0477, 0.2688, 0.7067], ["O", "8j", 0.237, 0.2323, 0.1694]], "relaxed_in": "r²SCAN+U (U = 1 eV on Ce)", "starting_structure": "a guess, made by putting other elements into another crystal's structure, and relaxing or resizing it with learned potentials"}, "values": {"band_gap_eV": 2.83, "gap_type": "indirect", "valence_top_at": "zone-boundary point k = (0.5, 0.5, 0)", "conduction_bottom_at": "zone-boundary point k = (1, 0, −0.5)", "least_direct_gap_eV": 2.87, "least_direct_gap_at": "zone-boundary point k = (1, 0, −0.5)", "sizes_of_the_largest_moments_within_atomic_spheres_μB": {"Ce": 0.94}}, "ground_state": {"method": "r²SCAN+U", "program": "dft", "energy_above_hull_meV_per_atom": 0, "band_gap_eV": 1.31, "magnetic_order": "antiferromagnetic", "kind_of_order_is_decided_in_this_method": false}, "notes_on_the_results": {"notes": ["The remaining notes are on the crystal's structure and ground state.", "The magnetic order is undecided, since the lowest states are too close to rank with confidence.", "The gap depends on the order: in r²SCAN+U and on the same k-points, another state, with a net moment of 1.0 μB per formula unit, has a gap that is 0.06 eV narrower."]}, "run_times": {"this_property": ["HSE06 single point with band energies, with its SCF unconverged, 2 runs (20 atoms, 24 k-points, bands at 7 k-points, spin-polarised): 2.5 to 3.4 min each on 16 vCPUs (Intel Xeon).", "PBEsol+U single point, with its SCF unconverged, 2 runs (20 atoms, 12 k-points, spin-polarised): 4.9 to 14 min each on 4 vCPUs (Intel Xeon).", "PBEsol+U single point (20 atoms, 12 k-points, spin-polarised): 5.0 min on 16 vCPUs (Intel Xeon).", "PBEsol+U single point (20 atoms, 12 k-points, spin-polarised): 86 s on 4 vCPUs (Intel Xeon).", "PBEsol+U search for the lowest filling of the orbitals (20 atoms, 12 k-points, spin-polarised, light settings): 2.2 min on 4 vCPUs (Intel Xeon).", "HSE06 single point with band energies (20 atoms, 24 k-points, bands at 7 k-points, spin-polarised): 13 min on 16 vCPUs (Intel Xeon).", "Together these used 8.0 vCPU-hours."]}}